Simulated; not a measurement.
{"material": "amorphous In₂O₃", "defect": "Se in place of In", "method": "These results are calculated by density functional theory, in the hybrid HSE06 unless a key names another functional. The film is modelled by 6 periodic cells, with no surface, which were chosen from 8 for a low energy and a wide gap. First the learned potential PET-MAD-S 1.6 quenched them from the melt at about 60 K/ps, with springs to keep hot anions from pairing. r²SCAN then aged each by keeping whichever of over 100 local disturbances lowered it, and r²SCAN+rVV10 relaxed it to zero stress. Plain r²SCAN then relaxed its atoms once more. Each site is a random In atom of a cell. The film only relaxes about the defect, and isn't melted or annealed with it, so an impurity that was there during growth may be bonded otherwise. Our plane-wave PAW DFT code relaxed each charge at fixed volume and spin, first in r²SCAN (500 eV) from distorted starts and from the neighbouring charges' structures, and then in HSE06 (450 eV) from the best of those, at the k-point (¼, ¼, ¼), with Γ too for the band edges. Spin–orbit coupling and zero-point motion are left out. Charged cells have Kumagai and Oba's correction, and vertical levels that of Gake et al., both in our own code, with the film's dielectric constants from perturbation theory in r²SCAN, at Γ in one to three of its cells.", "known_error": "In our tests, mostly on vacancies, H and main-group guests in oxides and nitrides, a site's thermodynamic level in HSE06 moved by 0.05 eV in VASP at the same structures (root mean square), by 0.2 in a cell four times as large, and by 0.2 with 60% more starts, which moved a mean of six sites by 0.1. Most hardly moved, and a few by 1 eV or more. Those starts moved HSE06's vertical levels by 0.4 eV, and formation energies in both HSE06 and r²SCAN by 0.2, apart from two sites in Si₃N₄. Where we compared them, HSE06's gaps of such cells lay from about 1.5 eV under measured ones (SiO₂ and AlN) to about 1 over (Nb₂O₅), so whether a level near an edge is in a real film's gap isn't settled.", "check_against_measurements": "In HSE06, eleven vertical levels in amorphous oxides were 0.9 eV from measured absorption, photoemission and detrapping energies (root mean square), which misses our bar of 0.6, though an absorption also has the attraction that these leave out. The error in a change was 1.2 eV, against 2.1 for predicting none. HSE06's thermodynamic levels in two silicate glasses failed against redox potentials in melts: under 80% of pairs were in order, and changes were worse than predicting none. A melt compensates each charge and these cells don't, and the errors follow the defect's charge, by about 1 eV for each unit.", "definitions": "A level is the Fermi level at which two relaxed charges are equal in energy, whatever barrier lies between them. A vertical level keeps the atoms of its first charge, and has no attraction between electron and hole. Each method's edges are its own highest filled and lowest empty levels of the same cell with nothing added. They can be tail states, and they and the film's own traps can lie on the miscoordinated atoms that a fast quench leaves. U is the level at which a charge gains an electron less that at which it loses one. It is given only at sites where every carrier is on or beside the defect, and the spin on the Se changes in both steps with no bond between anions made or broken, so its mean needn't be the difference of the mean levels. A carrier counts as spread if under about half of it lies in a sphere of 15 atoms' volume. So small a cell can't hold a shallow, hydrogen-like state. A state with no unpaired electron is spin-restricted. Each method has its own state of each charge, which is the lowest that it found, except that one with a spread carrier has to be 0.7 eV lower to count, and one with a carrier trapped elsewhere 0.5 eV. Charges that weren't tried can be lower, as the film itself can trap further carriers. A bond is any contact within 0.45 Å of the covalent radii's sum that no third atom bridges at over 80°. Formation energies have the Fermi level at the method's own valence edge, and exchange atoms with trigonal Se and tetragonal In. They leave out what the glass itself gained, where undoing the defect shows a gain. If the Se held all the change, its formal valence would be the charge plus 3. An atom's spin or share is that in its Voronoi cell.", "charges_tried": ["+3", "+2", "+1", "0"], "site": "2 of 6", "place_angstrom": [7.03, -0.02, 6.07], "bonds_of_the_In_that_was_there_in_r2scan": "O at 2.11, O at 2.12, O at 2.15, O at 2.17, O at 2.18, O at 2.46 Å", "the_host_cells_atoms_by_number_of_bonds_in_r2scan": {"In": {"5": 19, "6": 22, "7": 1}, "O": {"3": 18, "4": 45}}, "structure_before_relaxing_made_from_the_r2scan_host": {"lattice_angstrom": [[11.011, 0.068, -0.165], [0.068, 11.144, -0.133], [-0.165, -0.133, 11.095]], "positions_angstrom": {"In1": [4.35, 1.04, 2.38], "In2": [1.5, 3.74, 6.11], "In3": [4.07, 0.59, 5.66], "In4": [9.76, 1.9, 5.85], "In5": [2.06, 3.99, 1.46], "In6": [8.96, 6.76, 9.19], "In7": [4.43, 3.68, 4.16], "In8": [1.28, 1.37, 3.25], "In9": [10.32, 9.56, 10.02], "In10": [4.22, 0.92, 9.65], "In11": [7.34, 2.62, 3.41], "In12": [8.69, 1.76, 9.04], "In13": [-0.02, 4.13, 9.11], "In14": [7.25, 8.34, 1.1], "In15": [4.7, 8.83, 3.57], "In16": [3.18, 4.11, 9.5], "In17": [10.09, 4.4, 3.82], "In18": [7.63, 0.73, 0.72], "In19": [4.25, 5.98, 6.35], "In20": [1.49, 9.85, 4.96], "In21": [9.9, 9.94, 6.85], "In22": [6.92, 6.03, 3.45], "In23": [5.56, 6.45, 9.33], "In24": [1.92, 6.56, 4.07], "In25": [0.68, 6.75, 7.15], "In26": [6.13, 3.58, 0.26], "In27": [6.62, 7.95, 6.31], "In28": [1.81, 6.92, 10.54], "In29": [9.26, 10.92, 3.19], "In30": [5.74, 3.12, 7.5], "In31": [9.79, 3.22, 0.81], "In32": [9.64, 7.81, 4.27], "In33": [10.13, 6.5, 1.19], "In34": [7.06, 9.64, 9.37], "In35": [8.12, 4.97, 6.66], "In36": [1.24, 9.05, 1.87], "In37": [1.43, 0.95, 7.62], "In38": [1.14, 0.89, 10.77], "In39": [4.53, 5.98, 1.22], "In40": [3.15, 8.77, 7.74], "In41": [4.33, 9.76, 0.11], "O42": [5.11, 10.19, 2.05], "O43": [9.52, 5.24, 10.54], "O44": [8.65, 11.01, 9.92], "O45": [2.85, 0.16, 3.95], "O46": [2.54, 7.28, 6.13], "O47": [4.61, 4.86, 8.09], "O48": [2.59, 8.57, 3.64], "O49": [8.52, 7.2, 2.42], "O50": [8.08, 10.14, 1.71], "O51": [0.18, 7.49, 3.02], "O52": [2.35, 1.99, 9.32], "O53": [7.79, 3.33, 7.94], "O54": [5.53, 1.05, 7.16], "O55": [5.88, -0.08, 10.57], "O56": [8.72, 9.61, 4.87], "O57": [3.71, 6.19, 10.29], "O58": [3.35, 0.65, 0.51], "O59": [6.16, 1.99, 1.69], "O60": [5.39, 7.1, 4.83], "O61": [9.91, 8.45, 8.28], "O62": [7.83, 2.53, 10.87], "O63": [9.98, 5.62, 7.68], "O64": [8.27, 4.38, 2.69], "O65": [6.4, 5.63, 0.02], "O66": [8.12, 6.62, 5.2], "O67": [0.27, 2.66, 4.56], "O68": [1.69, 4.87, 7.91], "O69": [3.0, 2.7, 2.93], "O70": [0.55, 10.55, 0.57], "O71": [0.06, 2.7, 7.42], "O72": [5.48, 9.96, 5.2], "O73": [7.41, 9.51, 7.35], "O74": [1.59, 7.82, 8.71], "O75": [5.72, 7.46, 2.23], "O76": [2.99, 4.85, 5.04], "O77": [5.36, 1.8, 4.26], "O78": [8.74, 3.63, 5.21], "O79": [0.32, 10.54, 3.27], "O80": [2.81, 2.13, 6.41], "O81": [2.68, 5.85, 2.25], "O82": [4.92, 7.66, 7.63], "O83": [0.08, 0.13, 6.09], "O84": [0.31, 5.56, 5.18], "O85": [8.73, 0.65, 7.25], "O86": [5.87, 4.4, 5.75], "O87": [5.76, 8.32, 10.48], "O88": [10.94, 4.69, 1.92], "O89": [8.12, 1.07, 4.62], "O90": [10.43, 2.46, 10.0], "O91": [9.04, 1.66, 2.17], "O92": [0.21, 7.83, 0.25], "O93": [3.97, 3.93, 0.47], "O94": [3.68, 10.12, 9.2], "O95": [0.08, 8.41, 5.86], "O96": [0.82, 2.22, 1.38], "O97": [8.41, 8.28, 10.51], "O98": [1.36, 4.76, 10.62], "O99": [7.26, 6.47, 7.96], "O100": [0.39, 10.95, 8.88], "O101": [2.91, 8.42, 0.78], "O102": [5.14, 2.74, 9.5], "O103": [5.55, 4.65, 2.72], "O104": [2.72, 10.44, 6.56], "Se105": [7.03, -0.02, 6.07]}}, "gap_in_hse06_ev": 2.09, "gap_in_r2scan_ev": 1.08, "levels": [{"charges": "+3/+2", "above_valence_edge_in_hse06_ev": 1.8, "below_conduction_edge_in_hse06_ev": 0.29, "above_valence_edge_in_r2scan_ev": 0.77}, {"charges": "+2/+1", "above_valence_edge_in_hse06_ev": 0.27, "below_conduction_edge_in_hse06_ev": 1.82, "above_valence_edge_in_r2scan_ev": -0.28}, {"charges": "+1/0", "above_valence_edge_in_hse06_ev": 3.18, "below_conduction_edge_in_hse06_ev": -1.08, "above_valence_edge_in_r2scan_ev": 2.33, "notes_on_hse06": ["Here it lies above the conduction edge, so charge 0 is at best metastable."]}, {"charges": "+3/+1", "above_valence_edge_in_hse06_ev": 1.04, "below_conduction_edge_in_hse06_ev": 1.06, "above_valence_edge_in_r2scan_ev": 0.24}], "vertical_levels": [{"from_charge": "+2", "to_charge": "+3", "above_valence_edge_in_hse06_ev": -0.35, "below_conduction_edge_in_hse06_ev": 2.45, "notes_on_hse06": ["Here it lies within the valence band."]}, {"from_charge": "+2", "to_charge": "+1", "above_valence_edge_in_hse06_ev": 1.53, "below_conduction_edge_in_hse06_ev": 0.57}, {"from_charge": "0", "to_charge": "+1", "above_valence_edge_in_hse06_ev": 0.13, "below_conduction_edge_in_hse06_ev": 1.96}], "u_by_charge_in_hse06_ev": {"+2": -1.53, "+1": 2.9}, "states_in_hse06": [{"charge": "+3", "unpaired_electrons": 0, "lowest_of_the_charges_tried_at_fermi_levels": "below 1.04 eV", "formation_energy_in_r2scan_ev": 1.97, "correction_included_in_hse06_ev": 0.76, "bonds_of_the_added_Se": "O at 1.77, O at 1.77, O at 1.80, O at 1.81, O at 1.84, O at 1.92 Å", "other_minima": [{"uncorrected_energy_over_this_in_hse06_ev": 0.1, "unpaired_electrons": 0}], "unpaired_electrons_tried_in_either_method": [0], "starts": {"HSE06": 2, "r²SCAN": 13}, "largest_force_ev_per_angstrom": 0.037, "relaxed_positions_of_atoms_that_moved_over_0.15_angstrom": {"In2": [1.64, 3.53, 6.16], "In3": [4.21, 0.66, 5.63], "In4": [9.78, 1.74, 5.86], "In6": [8.85, 6.61, 9.26], "In7": [4.41, 3.81, 4.02], "In8": [1.43, 1.47, 3.29], "In9": [10.18, 9.44, 10.12], "In10": [4.0, 0.93, 9.85], "In11": [7.31, 2.51, 3.54], "In18": [7.4, 0.77, 0.75], "In21": [10.03, 9.89, 7.04], "In25": [0.74, 6.58, 7.03], "In27": [6.81, 7.94, 6.39], "In29": [9.85, 11.0, 2.18], "In31": [9.66, 3.38, 0.75], "In32": [9.79, 7.56, 4.31], "In34": [7.05, 9.77, 9.26], "In36": [1.45, 9.04, 1.85], "In37": [1.47, 0.8, 7.71], "In38": [0.94, 0.88, 10.85], "O45": [2.99, 0.24, 3.99], "O49": [8.57, 7.2, 2.58], "O51": [0.26, 7.63, 2.96], "O52": [2.16, 1.9, 9.41], "O54": [6.03, 1.08, 6.76], "O56": [8.25, 9.54, 5.6], "O58": [3.17, 0.55, 0.61], "O60": [5.51, 7.31, 4.85], "O61": [9.07, 8.69, 8.47], "O64": [8.2, 4.31, 2.81], "O70": [0.23, 10.57, 0.74], "O71": [0.07, 2.55, 7.43], "O72": [5.86, 10.37, 4.95], "O73": [6.53, 9.88, 7.29], "O74": [1.42, 7.82, 8.58], "O77": [5.33, 1.97, 4.21], "O78": [8.77, 3.42, 5.22], "O79": [0.57, 10.61, 3.31], "O80": [3.01, 2.05, 6.64], "O84": [0.12, 5.74, 5.02], "O85": [8.51, 0.44, 7.28], "O87": [6.0, 8.36, 10.38], "O89": [7.96, 0.79, 4.87], "O92": [0.39, 7.9, 0.23], "O97": [8.72, 7.84, 10.94], "O100": [0.26, 10.74, 8.92], "O102": [5.04, 2.63, 9.35], "O103": [5.5, 4.82, 2.66], "Se105": [7.13, -0.18, 6.1]}}, {"charge": "+2", "unpaired_electrons": 1, "carriers": "on or beside the defect", "formation_energy_in_r2scan_ev": 2.74, "correction_included_in_hse06_ev": 0.39, "bonds_of_the_added_Se": "O at 1.75, O at 1.77, O at 1.78, O at 2.11, O at 2.16 Å", "atoms_with_most_spin": [{"atom": "Se105", "spin": 0.18}, {"atom": "O89", "spin": 0.17, "from_the_added_atom_angstrom": 2.4, "bonds": "In at 2.10, In at 2.18, In at 2.20 Å"}, {"atom": "O56", "spin": 0.16, "from_the_added_atom_angstrom": 2.2, "bonds": "Se at 2.16, In at 2.21, In at 2.27, In at 2.37 Å"}, {"atom": "O85", "spin": 0.16, "from_the_added_atom_angstrom": 2.1, "bonds": "Se at 2.11, In at 2.15, In at 2.21, In at 2.24 Å"}], "other_minima": [{"uncorrected_energy_over_this_in_hse06_ev": -0.2, "unpaired_electrons": 1, "carriers": "some trapped elsewhere in the film"}], "unpaired_electrons_tried_in_either_method": [1], "starts": {"HSE06": 3, "r²SCAN": 18}, "largest_force_ev_per_angstrom": 0.024, "relaxed_positions_of_atoms_that_moved_over_0.15_angstrom": {"In6": [8.87, 6.64, 9.36], "In9": [10.19, 9.49, 10.23], "In10": [4.07, 0.91, 9.81], "In21": [10.02, 9.91, 7.1], "In25": [0.78, 6.61, 7.09], "In27": [6.85, 7.86, 6.4], "In29": [9.47, 11.11, 2.87], "In31": [9.73, 3.38, 0.74], "In33": [10.08, 6.63, 1.25], "In35": [8.32, 4.91, 6.72], "In38": [1.0, 0.87, 10.84], "O43": [9.55, 5.14, 10.65], "O49": [8.49, 7.26, 2.65], "O52": [2.21, 1.88, 9.38], "O54": [5.9, 1.05, 6.82], "O56": [8.33, 9.27, 5.56], "O60": [5.52, 7.27, 4.86], "O61": [9.09, 8.71, 8.56], "O63": [10.04, 5.68, 7.83], "O64": [8.2, 4.36, 2.82], "O66": [8.2, 6.45, 5.27], "O70": [0.42, 10.58, 0.7], "O72": [5.7, 10.29, 5.03], "O73": [6.58, 9.82, 7.33], "O78": [8.76, 3.49, 5.27], "O80": [2.89, 2.09, 6.54], "O85": [8.58, 0.5, 7.29], "O87": [5.98, 8.35, 10.43], "O89": [8.27, 0.86, 4.53], "O91": [9.0, 1.79, 2.08], "O92": [0.34, 7.85, 0.32], "O97": [8.67, 7.88, 11.02], "O100": [0.27, 10.76, 8.88], "O102": [5.05, 2.63, 9.34], "Se105": [6.95, -0.23, 6.17]}}, {"charge": "+1", "unpaired_electrons": 0, "carriers": "on or beside the defect", "lowest_of_the_charges_tried_at_fermi_levels": "above 1.04 eV", "formation_energy_in_r2scan_ev": 2.46, "correction_included_in_hse06_ev": 0.08, "bonds_of_the_added_Se": "O at 1.72, O at 1.74, O at 1.78 Å", "other_minima": [{"uncorrected_energy_over_this_in_hse06_ev": 0.09, "unpaired_electrons": 0}], "unpaired_electrons_tried_in_either_method": [0, 2], "starts": {"HSE06": 3, "r²SCAN": 36}, "largest_force_ev_per_angstrom": 0.016, "relaxed_positions_of_atoms_that_moved_over_0.15_angstrom": {"In4": [9.8, 1.65, 5.79], "In6": [8.85, 6.63, 9.3], "In8": [1.51, 1.42, 3.25], "In9": [10.09, 9.48, 10.3], "In10": [4.33, 0.86, 9.23], "In11": [7.46, 2.42, 3.5], "In18": [7.51, 0.82, 0.63], "In21": [10.18, 9.96, 7.25], "In25": [0.7, 6.62, 7.06], "In27": [6.72, 7.72, 6.4], "In29": [9.72, 11.14, 2.52], "In31": [9.75, 3.38, 0.64], "In32": [9.7, 7.6, 4.37], "In33": [10.09, 6.66, 1.2], "In35": [8.24, 4.84, 6.65], "In36": [1.4, 9.13, 1.87], "In38": [1.13, 0.81, 10.9], "O42": [5.29, 10.16, 2.01], "O45": [3.07, 0.19, 3.99], "O49": [8.52, 7.24, 2.63], "O50": [8.19, 10.23, 1.54], "O51": [0.2, 7.68, 3.03], "O52": [2.36, 1.82, 9.41], "O54": [5.33, 1.13, 7.35], "O56": [8.06, 9.26, 5.33], "O58": [3.08, 0.38, 0.87], "O61": [9.12, 8.69, 8.54], "O62": [7.75, 2.57, 10.74], "O64": [8.16, 4.32, 2.83], "O66": [8.13, 6.45, 5.28], "O70": [0.2, 10.63, 0.83], "O72": [5.64, 10.18, 4.97], "O73": [6.6, 9.7, 7.24], "O74": [1.42, 7.8, 8.63], "O77": [5.49, 1.87, 4.31], "O78": [8.78, 3.4, 5.23], "O79": [0.6, 10.63, 3.36], "O83": [0.23, 0.01, 6.23], "O84": [0.09, 5.71, 5.04], "O85": [8.81, 0.48, 7.31], "O87": [5.98, 8.37, 10.39], "O89": [8.57, 0.74, 4.32], "O91": [9.04, 1.83, 1.93], "O92": [0.35, 7.9, 0.29], "O95": [-0.11, 8.43, 6.01], "O97": [8.66, 7.83, 11.01], "O100": [0.39, 10.73, 9.02], "O103": [5.46, 4.79, 2.7], "Se105": [7.04, -0.54, 5.93]}}, {"charge": "0", "unpaired_electrons": 1, "carriers": "on or beside the defect", "formation_energy_in_r2scan_ev": 4.79, "bonds_of_the_added_Se": "O at 1.74, O at 1.75 Å", "atoms_with_most_spin": [{"atom": "Se105", "spin": 0.6}], "other_minima": [{"uncorrected_energy_over_this_in_hse06_ev": -0.47, "unpaired_electrons": 1, "carriers": "some spread over the cell"}, {"uncorrected_energy_over_this_in_hse06_ev": -0.33, "unpaired_electrons": 1, "carriers": "some spread over the cell"}], "unpaired_electrons_tried_in_either_method": [1], "starts": {"HSE06": 3, "r²SCAN": 27}, "largest_force_ev_per_angstrom": 0.012, "relaxed_positions_of_atoms_that_moved_over_0.15_angstrom": {"In6": [8.96, 6.84, 9.01], "In12": [8.7, 1.88, 9.15], "In14": [7.27, 8.23, 0.98], "In21": [9.63, 9.72, 6.63], "In27": [6.29, 8.47, 6.2], "In29": [9.23, 10.73, 3.1], "In31": [9.78, 3.12, 1.0], "In32": [9.71, 7.68, 4.12], "In33": [10.22, 6.45, 1.07], "O43": [9.57, 5.38, 10.36], "O49": [8.55, 7.11, 2.24], "O54": [5.15, 1.14, 7.44], "O56": [8.68, 9.37, 4.68], "O60": [5.63, 7.08, 4.85], "O64": [8.41, 4.17, 2.5], "O66": [8.54, 6.1, 4.81], "O72": [5.18, 9.9, 5.16], "O78": [8.62, 3.43, 5.15], "O80": [2.58, 2.0, 6.31], "O81": [2.79, 5.81, 2.36], "O83": [-0.12, 0.0, 6.22], "O84": [0.44, 5.46, 5.18], "O85": [8.48, 0.74, 7.15], "O89": [8.1, 0.9, 4.67], "O90": [10.41, 2.56, 10.11], "O91": [8.96, 1.47, 2.26], "O100": [0.46, 11.05, 9.06], "O102": [5.14, 2.82, 9.63], "O103": [5.71, 4.57, 2.78], "Se105": [7.11, 0.59, 6.08]}}]}